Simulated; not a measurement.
{"formula": "Si2Se", "space_group": "Cmcm", "property": "orbital make-up of the electronic states", "method": {"name": "r²SCAN+rVV10, with Löwdin's projections of the states", "program": "our DFT code", "known_error": "In our tests on 61 crystals, our DFT code and VASP agreed within 0.05 eV on a centre and 1 point on a share nine times in ten, but another choice of orbitals often changes a share by 10 to 60% of itself, and typically moves a centre by 0.1 eV, or by 0.3 for an early metal's d and 0.7 for a metal's p."}, "notes": ["Our DFT code projects the states on free atoms' orbitals, made orthogonal by Löwdin's method, and our own script averages over energy, so counts and shares are approximate.", "A shell's centre is the mean energy of the middle 80% of its filled states, over all its element's atoms, and its marks are the means around their 10% and 90% points. Its count includes its share of the bonds, so a formally empty shell has one too.", "Energies are from the Fermi level, and states are counted down to −17 eV. A shell may have gaps between its marks, so its centre is a mean and needn't be a level. Weight in a distant band can pull a mark far out, and the centre too.", "Densities of states are of both spins, and are converged to about 5%, except beside narrow peaks and in dips. Those at the Fermi level are averaged over about 0.1 eV, so beside a steep edge they take in its tail.", "The rest of the states lies in shells that aren't named, such as most elements' outer s, or in no orbital, as between the atoms.", "These states are calculated without spin–orbit coupling, which would split Se 4p."], "caution": "The crystal's structure or ground state is in some doubt; see the notes after the results.", "values": {"filled_shells": {"Si 3p": {"electrons_per_atom": 2.7, "centre_eV": null, "lower_mark_eV": null, "upper_mark_eV": -2.0}, "Se 4p": {"electrons_per_atom": 4.4, "centre_eV": -3.56, "lower_mark_eV": -7.0, "upper_mark_eV": -1.4}}, "states_at_the_fermi_level_per_eV_per_atom": 0.013, "mean_states_per_eV_per_atom_in_ranges_from_the_fermi_level": {"−1.5 to 0 eV": 0.18, "−0.3 to 0 eV": 0.022, "0 to 0.3 eV": 0.02, "0 to 1.5 eV": 0.22}, "shares_at_the_fermi_level_percent": {"Si 3p": 49, "Se 4p": 31, "the rest": 20}, "states_at_the_fermi_level_per_eV_per_atom_of_its_element": {"Si 3p": 0.01, "Se 4p": 0.012}}, "structure": {"cell": {"a": 3.909, "b": 19.45, "c": 3.606}, "sites": [["Si", "4c", 0, 0.0371, 0.25], ["Si", "4c", 0, 0.6048, 0.25], ["Se", "4c", 0, 0.3201, 0.25]], "relaxed_in": "r²SCAN+rVV10", "starting_structure": "a calculated one from the Alexandria database"}, "ground_state": {"method": "r²SCAN+rVV10", "program": "our DFT code", "energy_above_hull_meV_per_atom": 53, "magnetic_order": "none"}, "notes_on_the_results": {"notes": ["Part of Si 3p lies far down, among the s bands, which pull its lower mark down to −10.7 eV, and can pull its centre too, which comes out at −4.85 eV, so neither is given as a value.", "Within 1.5 eV of the Fermi level the density of states, per eV and atom and averaged over about 0.1 eV, is highest (0.62) at the upper end of that range. Within 1.5 eV of the Fermi level it is lowest (0.009) at +0.05 eV.", "The remaining notes are on the crystal's structure and ground state.", "The ground state's bands, in r²SCAN+rVV10, touch or overlap only slightly, and that functional can close a real gap."]}, "run_times": {"this_property": ["Our DFT code, r²SCAN+rVV10 single point with density of states (6 atoms, 810 k-points, 5,202-point k-mesh for the density of states): 18 s on 16 vCPUs (AMD EPYC)."]}}